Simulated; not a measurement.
{"material": "amorphous SiO₂/largely crystalline HfO₂ with an oxide layer of 75% Al and 25% Ca", "family": "dipole layers between amorphous silica and largely crystalline hafnia", "design": {"dopant": "Ca", "codopant": "Al", "share": 75}, "added_cations_1e14_per_cm2": {"Al": 5.44, "Ca": 1.81}, "method": "Learned potentials made this structure. NEP89 quenched the two films, and PET-MAD relaxed them, and then, with every mass set to 25 u, melted the middle of the stack at 5000 K, held it at 3200 K for 4.5 ps, cooled it to 1400 K in 9 ps and then to 100 K, and relaxed it. r²SCAN at 500 eV (PAW, Γ point, dipole correction) then relaxed it for up to 12 steps, towards 0.12 eV/Å. Atoms tagged 0 stayed where the potentials put them, and those tagged 2 moved as one body. The undoped stacks' and crystalline oxides' values were calculated beforehand in the DFT code, with the same PAW files. A threshold shift is the vacuum step of a blank, which is the same stack with a layer of HfO₂, less this stack's.", "check_against_measurements": "This method missed its check: for six elements, differences between mean shifts were 0.32 V off, where 0.25 was allowed and predicting no change gives 0.44. That supports a large change's direction, and not its size. The other quantities are unchecked. Measured with Al alone, in other stacks: +40 mV for each 10¹⁴/cm² (Suarez-Segovia et al., IEEE Electron Device Letters), and +0.12 V for 0.56 nm of its oxide (Zheng et al., IEEE Transactions on Electron Devices, 2022). No measured shift was compared for Ca.", "limits": "There is no silicon channel, gate metal or fixed charge, and the layer was put at the interface by hand. The potentials have no explicit long-range electrostatics. PET-MAD's energies favour large dipoles more than r²SCAN's do, so it probably exaggerates differences between layers. The slab's free faces can set its gap. The melt's height is fixed by an assumed volume for each oxide, which the added thickness mostly repeats.", "note": "This is one small glass. Its step scatters from glass to glass by 0.6 to 1.2 V, depending on the layer, so only the mean of many is a prediction. A state's shares are as the DFT code divides it among the atoms, and another division would give other shares.", "zero_of_the_shifts": "The blank only adds HfO₂ to HfO₂, which should shift nothing, yet its vacuum step lies 0.26 ± 0.05 V from that of the stack with no layer, for an unknown cause. So the zero of these shifts is unsure by about that much, and those from the blank were mostly more negative than the measured ones. This layer's mean shift is negative from the blank and positive from the stack with no layer, so the calculation doesn't show which way it moves a threshold.", "threshold_shift_of_all_cells_V": {"mean": -0.211, "standard_error": 0.076, "cells": 126, "mean_from_the_stack_with_no_layer": 0.06}, "r2SCAN": {"vacuum_step_hafnia_less_silica_eV": -2.052, "slab_gap_eV": 3.615, "highest_filled_state_shares": {"O": 0.95, "Si": 0.03, "Hf": 0.01, "Al": 0.02, "Ca": 0.0}, "lowest_empty_state_shares": {"O": 0.43, "Si": 0.0, "Hf": 0.56, "Al": 0.0, "Ca": 0.0}, "threshold_shift_V": 0.657, "largest_force_left_eV_per_angstrom": 0.07, "dopants": {"Al": {"effective_coordination_number": 4.05, "oxygen_bond_angstrom": 1.785, "share_of_its_oxygens_on_Si": 0.52, "share_of_its_oxygens_on_Hf": 0.52}, "Ca": {"effective_coordination_number": 4.51, "oxygen_bond_angstrom": 2.388, "share_of_its_oxygens_on_Si": 0.22, "share_of_its_oxygens_on_Hf": 0.67}}, "Si_O_Si_bridges": 41, "oxygens_on_one_Si": 14, "O_O_bonds": 0}, "structure_from_the_learned_potentials": {"cell_angstrom": [10.5, 10.5, 28.0], "elements": "O O Si O Si O O O O O Si Si O O O O O O O Si O O Si O O O O O Si O O O O Si O Si O Si O O Si O O O Si O O O Si O Si Si Si Si Si O O O O O O O O O Si Si Si Si O Si O Si O O O Hf O O O O O O O Hf Hf O O O O O Hf Hf O O O O O O Hf Hf O O Hf O Hf O O Hf Hf O Hf Hf O O Hf O Hf O O Hf O O O O O O Hf O Hf O O Hf O O O Hf O Hf Hf O O Hf Hf O O O Al Al Al Al O O O Al O O Al O O Ca O Ca O", "tags": "1110110010000111110001001100101010111010100110110100000000110000011111112122121211122221112122111121111112211221122212222121222211221112112221121111111111111111111", "positions_angstrom": [[5.233, 1.302, 11.316], [10.146, 4.352, 9.047], [2.219, 0.451, 9.286], [2.556, 7.418, 8.486], [0.055, 1.724, 10.833], [9.252, 5.744, 11.188], [2.048, 0.667, 7.659], [3.734, 3.728, 5.726], [1.453, 9.569, 9.633], [0.396, 8.59, 7.442], [4.088, 7.032, 8.136], [5.14, 9.681, 6.607], [4.251, 5.845, 7.049], [1.194, 2.8, 14.831], [3.779, 0.139, 9.565], [6.137, 2.804, 15.486], [0.108, 7.431, 9.705], [1.244, 6.365, 11.731], [7.866, 5.01, 7.337], [4.957, 4.532, 6.41], [5.914, 10.472, 7.809], [8.324, 10.347, 8.992], [1.022, 4.642, 8.3], [4.654, 8.32, 7.346], [7.481, 1.855, 10.524], [6.144, 9.4, 9.997], [7.579, 8.41, 7.638], [7.849, 2.363, 8.076], [8.962, 0.306, 15.44], [9.134, 9.117, 5.565], [10.061, 0.552, 11.829], [1.551, 3.405, 7.388], [7.68, 4.301, 9.683], [1.189, 8.236, 8.79], [4.542, 9.401, 11.92], [10.323, 6.978, 11.231], [6.178, 6.229, 12.025], [7.139, 3.821, 8.156], [3.683, 5.674, 11.517], [9.204, 5.132, 5.194], [2.211, 5.181, 11.122], [6.347, 9.361, 5.532], [3.873, 10.435, 5.934], [2.078, 4.979, 9.496], [4.921, 10.312, 10.669], [7.524, 7.031, 5.451], [5.488, 3.927, 10.836], [9.932, 1.622, 9.346], [2.306, 0.413, 6.076], [1.642, 1.558, 10.355], [7.704, 5.474, 5.788], [7.001, 9.549, 8.632], [0.225, 5.644, 5.581], [2.143, 3.384, 5.846], [7.676, 8.526, 6.012], [5.615, 3.677, 7.627], [6.231, 4.824, 5.382], [2.024, 1.841, 5.342], [4.974, 6.424, 9.451], [7.409, 10.439, 15.666], [0.423, 7.21, 5.125], [0.58, 5.734, 7.175], [1.295, 9.807, 5.41], [1.266, 4.502, 5.017], [0.193, 8.676, 5.85], [5.18, 5.575, 10.911], [6.545, 4.398, 15.932], [8.357, 1.422, 9.251], [9.808, 8.073, 12.315], [9.191, 4.36, 10.333], [9.823, 3.167, 11.306], [6.261, 2.554, 11.355], [9.157, 6.805, 21.148], [2.481, 6.936, 17.932], [7.408, 9.558, 22.922], [5.66, 8.269, 22.542], [4.142, 5.437, 19.327], [2.162, 4.286, 20.959], [2.941, 3.012, 18.854], [3.911, 1.875, 22.981], [5.384, 9.789, 16.934], [3.184, 1.776, 16.344], [9.733, 9.917, 14.327], [9.164, 3.027, 22.546], [0.409, 0.442, 21.448], [5.665, 4.277, 20.962], [0.413, 1.876, 22.976], [3.958, 4.329, 16.97], [0.472, 0.402, 19.327], [9.659, 5.906, 16.685], [9.158, 8.27, 22.541], [9.331, 6.675, 18.493], [3.905, 9.56, 22.916], [7.409, 7.118, 22.969], [5.529, 1.712, 18.052], [1.152, 7.695, 15.135], [7.475, 0.095, 19.27], [2.146, 9.934, 17.409], [7.409, 5.686, 21.442], [5.485, 10.243, 18.863], [0.09, 8.255, 18.85], [6.417, 4.563, 17.55], [5.592, 6.718, 18.733], [3.635, 0.34, 19.354], [2.324, 8.674, 18.886], [3.906, 7.12, 22.968], [3.909, 4.315, 22.914], [10.252, 3.622, 15.989], [6.837, 8.47, 15.967], [0.405, 9.561, 22.913], [3.908, 5.689, 21.442], [5.076, 1.085, 15.976], [7.471, 6.278, 19.312], [7.413, 1.873, 22.983], [3.91, 0.442, 21.454], [0.411, 4.316, 22.91], [2.148, 5.033, 18.543], [5.663, 9.528, 20.964], [2.16, 6.808, 21.144], [5.664, 3.024, 22.549], [2.162, 1.556, 21.16], [7.412, 9.818, 12.802], [5.659, 6.802, 21.152], [0.357, 5.558, 19.279], [2.157, 9.532, 20.958], [9.162, 4.281, 20.959], [2.162, 3.027, 22.544], [5.662, 1.552, 21.167], [1.918, 1.373, 18.206], [4.46, 8.355, 19.053], [9.16, 1.556, 21.163], [7.411, 0.439, 21.455], [5.629, 7.151, 16.866], [8.993, 1.899, 15.026], [8.107, 4.179, 15.382], [2.158, 8.272, 22.538], [0.054, 4.979, 14.226], [4.904, 3.508, 18.563], [0.408, 5.691, 21.437], [7.414, 4.314, 22.917], [9.153, 9.531, 20.962], [9.311, 9.873, 18.669], [10.007, 6.758, 14.84], [0.41, 7.12, 22.964], [5.869, 5.416, 14.884], [6.928, 2.86, 12.803], [7.589, 2.752, 14.34], [2.73, 3.501, 15.864], [9.134, 9.749, 12.593], [1.528, 4.106, 13.625], [1.463, 4.546, 16.744], [0.386, 2.378, 17.419], [8.217, 8.313, 17.608], [6.472, 6.622, 13.689], [9.797, 10.498, 16.796], [5.638, 8.118, 14.261], [5.712, 9.612, 13.183], [1.823, 3.871, 11.964], [7.972, 7.225, 14.659], [1.315, 9.857, 15.315], [2.976, 4.589, 14.492], [3.582, 6.424, 15.603], [4.952, 0.289, 14.276]]}, "structure_after_r2SCAN": {"cell_angstrom": [10.5, 10.5, 28.0], "elements": "O O Si O Si O O O O O Si Si O O O O O O O Si O O Si O O O O O Si O O O O Si O Si O Si O O Si O O O Si O O O Si O Si Si Si Si Si O O O O O O O O O Si Si Si Si O Si O Si O O O Hf O O O O O O O Hf Hf O O O O O Hf Hf O O O O O O Hf Hf O O Hf O Hf O O Hf Hf O Hf Hf O O Hf O Hf O O Hf O O O O O O Hf O Hf O O Hf O O O Hf O Hf Hf O O Hf Hf O O O Al Al Al Al O O O Al O O Al O O Ca O Ca O", "tags": "1110110010000111110001001100101010111010100110110100000000110000011111112122121211122221112122111121111112211221122212222121222211221112112221121111111111111111111", "positions_angstrom": [[5.201, 1.284, 11.264], [10.188, 4.321, 9.094], [2.205, 0.442, 9.273], [2.556, 7.418, 8.486], [0.038, 1.673, 10.823], [9.301, 5.695, 11.209], [2.048, 0.667, 7.659], [3.734, 3.728, 5.726], [1.455, 9.56, 9.644], [0.396, 8.59, 7.442], [4.088, 7.032, 8.136], [5.14, 9.681, 6.607], [4.251, 5.845, 7.049], [1.093, 2.885, 14.655], [3.771, 0.147, 9.494], [6.065, 2.824, 15.341], [0.081, 7.446, 9.702], [1.308, 6.41, 11.683], [7.866, 5.01, 7.337], [4.957, 4.532, 6.41], [5.914, 10.472, 7.809], [8.329, 10.332, 9.0], [1.022, 4.642, 8.3], [4.654, 8.32, 7.346], [7.456, 1.822, 10.492], [6.124, 9.386, 9.982], [7.579, 8.41, 7.638], [7.849, 2.363, 8.076], [8.906, 0.358, 15.32], [9.134, 9.117, 5.565], [10.035, 0.471, 11.781], [1.551, 3.405, 7.388], [7.704, 4.29, 9.686], [1.189, 8.236, 8.79], [4.44, 9.385, 11.831], [10.347, 6.94, 11.213], [6.228, 6.21, 11.915], [7.139, 3.821, 8.156], [3.718, 5.671, 11.48], [9.204, 5.132, 5.194], [2.251, 5.211, 11.045], [6.347, 9.361, 5.532], [3.873, 10.435, 5.934], [2.125, 5.033, 9.428], [4.884, 10.304, 10.605], [7.524, 7.031, 5.451], [5.459, 3.906, 10.72], [9.929, 1.611, 9.331], [2.306, 0.413, 6.076], [1.628, 1.52, 10.373], [7.704, 5.474, 5.788], [7.001, 9.549, 8.632], [0.225, 5.644, 5.581], [2.143, 3.384, 5.846], [7.676, 8.526, 6.012], [5.615, 3.677, 7.627], [6.231, 4.824, 5.382], [2.024, 1.841, 5.342], [4.996, 6.432, 9.416], [7.346, 10.503, 15.524], [0.423, 7.21, 5.125], [0.58, 5.734, 7.175], [1.295, 9.807, 5.41], [1.266, 4.502, 5.017], [0.193, 8.676, 5.85], [5.199, 5.559, 10.84], [6.452, 4.417, 15.794], [8.354, 1.408, 9.232], [9.806, 7.989, 12.36], [9.204, 4.314, 10.355], [9.791, 3.098, 11.33], [6.22, 2.545, 11.277], [9.039, 6.83, 20.946], [2.372, 6.987, 17.753], [7.289, 9.583, 22.72], [5.542, 8.294, 22.34], [4.019, 5.459, 19.128], [2.044, 4.31, 20.756], [2.813, 3.05, 18.627], [3.793, 1.9, 22.778], [5.282, 9.824, 16.736], [3.053, 1.808, 16.117], [9.673, 9.887, 14.262], [9.046, 3.051, 22.344], [0.291, 0.466, 21.246], [5.547, 4.302, 20.759], [0.295, 1.9, 22.773], [3.899, 4.338, 16.752], [0.385, 0.43, 19.136], [9.615, 6.022, 16.462], [9.04, 8.295, 22.338], [9.241, 6.728, 18.266], [3.787, 9.584, 22.714], [7.291, 7.142, 22.766], [5.391, 1.729, 17.86], [1.178, 7.768, 14.908], [7.351, 0.135, 19.09], [2.031, 9.97, 17.156], [7.291, 5.711, 21.24], [5.366, 10.273, 18.662], [-0.008, 8.301, 18.655], [6.31, 4.585, 17.41], [5.483, 6.734, 18.539], [3.501, 0.354, 19.143], [2.208, 8.743, 18.663], [3.788, 7.144, 22.766], [3.791, 4.34, 22.712], [10.166, 3.739, 15.816], [6.763, 8.524, 15.805], [0.287, 9.586, 22.71], [3.79, 5.713, 21.24], [4.965, 1.129, 15.795], [7.372, 6.328, 19.11], [7.295, 1.898, 22.781], [3.792, 0.466, 21.252], [0.293, 4.341, 22.707], [2.023, 5.089, 18.341], [5.545, 9.553, 20.761], [2.042, 6.833, 20.942], [5.546, 3.048, 22.346], [2.044, 1.58, 20.958], [7.357, 9.728, 12.71], [5.541, 6.827, 20.95], [0.236, 5.593, 19.084], [2.039, 9.556, 20.756], [9.044, 4.305, 20.756], [2.044, 3.052, 22.342], [5.544, 1.577, 20.965], [1.78, 1.418, 17.966], [4.359, 8.384, 18.839], [9.042, 1.581, 20.96], [7.293, 0.463, 21.253], [5.57, 7.188, 16.689], [8.956, 1.925, 14.843], [8.032, 4.199, 15.288], [2.04, 8.296, 22.335], [-0.02, 5.086, 14.038], [4.777, 3.532, 18.374], [0.29, 5.715, 21.234], [7.296, 4.339, 22.714], [9.035, 9.556, 20.76], [9.196, 9.915, 18.498], [9.997, 6.904, 14.578], [0.292, 7.145, 22.762], [5.802, 5.428, 14.732], [6.867, 2.894, 12.711], [7.536, 2.776, 14.237], [2.643, 3.561, 15.661], [9.077, 9.694, 12.542], [1.432, 4.179, 13.458], [1.397, 4.628, 16.537], [0.274, 2.503, 17.262], [8.127, 8.384, 17.43], [6.449, 6.634, 13.576], [9.718, 10.616, 16.69], [5.531, 8.092, 14.125], [5.646, 9.575, 13.064], [1.784, 3.893, 11.815], [7.906, 7.275, 14.528], [1.389, 9.935, 14.985], [2.89, 4.658, 14.3], [3.53, 6.494, 15.36], [4.9, 0.278, 14.125]]}, "run_times": ["melt and quench of 2 cells with the learned potential PET-MAD, 64 runs (163 atoms): 1,989 to 5,285 s each on 4 vCPUs (AMD EPYC, Intel Xeon).", "r²SCAN relaxation, 127 runs (163 atoms): 100 to 832 s each on 16 vCPUs (AMD EPYC, Intel Xeon).", "HSE06 single point, 4 runs (163 atoms): 403 to 799 s each on 16 vCPUs (AMD EPYC, Intel Xeon)."]}